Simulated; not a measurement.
{"formula": "Ba4Nb14O23", "space_group": "Cmmm", "property": "surface energy and work function", "of": {"face": "(0 1 0)", "terminations": ["Nb4O5, with Nb4O5 at 2.11 Å beneath it as cut", "Ba2NbO4, with Nb4O5 at 2.08 Å and Ba2NbO4 at 4.15 Å beneath it as cut"]}, "method": {"name": "r²SCAN on a slab", "program": "dft", "known_error": "In our r²SCAN tests, work functions were 0.2 eV too low on average and up to 0.7 (37 faces of 16 crystals), and five elements' mean surface energies within 21% of measurement; compounds' are untested."}, "notes": ["The surface stress is rough: in our test on one face of a metal, it went from 0.8 to 1.9 N/m with the mesh and the thickness.", "The slab's two sides differ, so its energy and stress are their means, and any pair of numbers is in the order of the terminations.", "The slab is bare and stoichiometric. A learned potential (PET-OMat) chose its cut and starting positions, from which r²SCAN relaxed it, with its middle held. A reconstruction may have been missed, and no other thickness was tried."], "structure": {"cell": {"a": 12.471, "b": 20.834, "c": 4.154}, "sites": [["Ba", "8p", 0.1692, 0.3981, 0], ["Nb", "2a", 0, 0, 0], ["Nb", "2c", 0.5, 0, 0.5], ["Nb", "4h", 0.1632, 0, 0.5], ["Nb", "4i", 0, 0.2034, 0], ["Nb", "4j", 0, 0.099, 0.5], ["Nb", "4j", 0, 0.2975, 0.5], ["Nb", "8q", 0.1598, 0.201, 0.5], ["O", "2b", 0.5, 0, 0], ["O", "4g", 0.1706, 0, 0], ["O", "4h", 0.339, 0, 0.5], ["O", "4i", 0, 0.1002, 0], ["O", "4i", 0, 0.3039, 0], ["O", "4j", 0, 0.4045, 0.5], ["O", "8p", 0.1668, 0.1962, 0], ["O", "8q", 0.1665, 0.3014, 0.5], ["O", "8q", 0.1699, 0.0996, 0.5]], "relaxed_in": "r²SCAN", "starting_structure": "a measured one from the Crystallography Open Database", "slab": {"atoms": 41, "thickness_A": 10.4, "surface_cell": {"a": 4.15, "b": 12.47, "gamma": 90.0}}}, "values": {"mean_surface_energy_J_per_m2": 1.18, "work_function_eV": [3.28, 1.4], "mean_tensile_surface_stress_averaged_over_directions_N_per_m": 2.6, "outer_atoms_move_out_from_slab_middle_A": [{"O": {"least": -0.05, "greatest": 0.36}, "Nb": 0.0}, {"O": 0.0, "Nb": -0.06, "Ba": -0.2}]}, "ground_state": {"method": "r²SCAN", "program": "dft", "energy_above_hull_meV_per_atom": 0, "magnetic_order": "none"}, "notes_on_the_results": {"notes": ["The cut breaks 15.4 Ba–O (2.84 to 2.89 Å), 7.7 Nb–Nb (2.91 to 3.01 Å) and 7.7 Nb–O (2.12 to 2.23 Å) bonds per nm², for the two new faces together."]}, "run_times": {"this_property": ["The learned potential PET-OMat, first guess at the structure, which DFT may not use (41 atoms): 11 s on 4 vCPUs (AMD EPYC).", "The learned potential PET-OMat, screening and relaxations of candidate slabs, 4 runs: from 70 s (at most 112 atoms, 1 face) to 3.6 min (at most 200 atoms, 9 faces) on 16 vCPUs, summing to 10 min.", "r²SCAN relaxation in a fixed cell, 3 runs (cell with vacuum, 8 steps): from 4.6 min (41 atoms, 27 k-points) to 32 min (82 atoms, 18 k-points) on 16 vCPUs, summing to 43 min.", "r²SCAN single point, 6 runs: from 1.9 min (41 atoms, 462 k-points) to 3.6 min (41 atoms, 70 k-points, cell with vacuum) on 16 vCPUs, summing to 17 min.", "Together these used 19 vCPU-hours.", "These runs were for 3 cuts of its faces together."]}}